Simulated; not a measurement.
{"property": "binding energies and charge levels of a defect pair", "host": "β-Ga₂O₃", "formula": "Ga2O3", "space_group": "C2/m", "defect": "Ti on a site of Ga next to an interstitial O", "symbol": "Ti_Ga–O_i", "method": "The defects' values and the gaps are calculated by DFT, and not measured. The main ones are the hybrid HSE06's, with PBE0's and r²SCAN's beside them where those were obtained. The program is the DFT code, a plane-wave PAW code, at 420 eV, with one mean-value k-point in each supercell. In every functional the cell is held at r²SCAN's lattice, and the host's sites and the distances between them are r²SCAN's. At each charge r²SCAN relaxed many starts in the small cell (sites, bonds made or broken, spins and random moves), and the best of those in the main cell. HSE06 then relaxed the best few at the charges that might be stable, with further starts where a carrier might settle on one atom. PBE0, whose gap is wider, relaxed HSE06's lowest states again. Charged cells have Kumagai and Oba's correction (Phys. Rev. B 89, 195205), by our own code, with the static permittivity. Band edges are the perfect crystal's in the same functional, a hybrid's from a coarse mesh plus r²SCAN's change to a fine one, and they aren't shifted to the measured gap. As a check of the size, r²SCAN's lowest structures were relaxed again in the large cell. There is no spin–orbit coupling, dispersion term or vibrational energy. Each run's spin is collinear and fixed. Open shells with no net spin were tried only on dangling bonds in a covalent crystal, or where some moments had turned over by themselves. Holes on separate anions were mostly tried only with parallel spins, so their net spin is undecided.", "known_error": "Against 60 measured levels of pairs, most of them in Si and none a deep one in an oxide, this method's HSE06 missed by 0.09 eV on average and by at most 0.42, so close levels or spins may be in the wrong order, and 14 of the 60 came out metastable or at or beyond a band's edge. Against 18 measured binding energies HSE06 missed by 0.21 eV on average and by at most 0.74, nearly always binding too strongly. Other functionals' values weren't checked against measurements. Levels in wide-gap oxides and nitrides are probably less sure, since they move with the share of exact exchange. The large cell moved about 95% of r²SCAN's levels and bindings by 0.09 eV or less, though it tends to move a layered host's further. Searching 61 defects again, with three times the random moves, found a lower state in HSE06 for 5 of them, by 0.2 to 0.5 eV, and at 7 of 183 stable charges.", "definitions": "The two parts are nearest neighbours of their kinds of site, and an interstitial lies beside its partner or on an atom beside it. A binding energy is the separate parts' energy less the pair's, so it's positive where they attract. At a fixed charge the parts share it in the cheapest way that their counted states allow, which may leave a hole (h⁺) or an electron (e⁻) to the crystal. At a given Fermi level each has its own stable charge, and electrons come and go at that level. A neutral defect is the lowest of its neutral state and its charged ones with their carriers given to the crystal, at the band's edge or self-trapped. Each charge has the lowest sites, shape and spin that were found for it, so a level may join states on unlike sites. Levels are thermodynamic. Stable charges, structures and unlabelled values are HSE06's. A level at or just beyond an edge is of a localised state, and may lie inside the real gap, above all where HSE06's is too narrow. Another functional's values are for the same charges, from its own valence band, and may lie outside its own gap. They're left out where no such state was obtained in it, or its lowest isn't counted. A state isn't counted if a carrier has over 30% of its weight spread on the far half of the atoms, so shallow, hydrogen-like levels are missing, and such a donor or acceptor shows as charged across the gap. Nor is one in which the host breaks down at an extreme charge, by joining its anions with more holes than the parts bring or by further atoms leaving their sites, though most that have a milder charge's shape do count, as do most pairs with v_O at +2. Such states weren't searched in full. A state's energy is its cell's less the perfect cell's, with its electrons exchanged at the valence band's top and no reservoir for its atoms. Its nearest atoms are in Å from its middle. An atom's moment is the spin in its share of the cell, which can be a neighbour's dangling bond's. A small v is a vacancy.", "notes_with_values_in_HSE06_unless_they_name_another_method": ["Some of these results are doubtful; see the notes after them."], "band_gap_eV": {"HSE06": 4.18, "PBE0": 4.9, "r2SCAN": 3.03}, "binding_energies": {"at_fixed_charge": [{"reaction": "Ti_Ga(+1) + O_i(+1) → Ti_Ga–O_i(+2)", "binding_eV": {"HSE06": -0.5, "PBE0": -0.5, "r2SCAN": -0.43, "r2SCAN_in_the_large_cell": -0.44}}, {"reaction": "Ti_Ga(+1) + O_i(0) → Ti_Ga–O_i(+1)", "binding_eV": {"HSE06": 0.25, "PBE0": 0.24, "r2SCAN": 0.37, "r2SCAN_in_the_large_cell": 0.37}}, {"reaction": "Ti_Ga(+1) + O_i(-2) → Ti_Ga–O_i(-1)", "binding_eV": {"HSE06": 1.95, "PBE0": 1.95, "r2SCAN": 1.96, "r2SCAN_in_the_large_cell": 1.98}}], "by_fermi_level_in_HSE06": [{"fermi_level": "the host's own trapped hole's", "reaction": "Ti_Ga(+1) + O_i(+1) → Ti_Ga–O_i(+2)", "doubt": "Undecided, since in HSE06 it would move by -0.3 eV with the rearranged states that aren't counted.", "binding_eV": {"HSE06": -0.5}}, {"fermi_level": "mid-gap", "reaction": "Ti_Ga(+1) + O_i(0) → Ti_Ga–O_i(+1)", "binding_eV": {"HSE06": 0.25}}, {"fermi_level": "the conduction band's bottom", "reaction": "Ti_Ga(0) + O_i(-2) → Ti_Ga–O_i(-1) + e⁻", "binding_eV": {"HSE06": 1.29}}], "between_neutral_defects_in_HSE06": {"binding_eV": {"HSE06": 1.08}, "with_their_carriers_in_the_crystal": []}}, "stable_charges_in_HSE06": [2, 1, -1], "charge_transition_levels": [{"transition": "(+2/+1)", "above_valence_band_eV": {"HSE06": 0.71, "PBE0": 1.09, "r2SCAN": -0.16, "r2SCAN_in_the_large_cell": -0.16}, "below_conduction_band_in_HSE06_eV": 3.48}, {"transition": "(+1/-1)", "above_valence_band_eV": {"HSE06": 2.44, "PBE0": 2.83, "r2SCAN": 1.54, "r2SCAN_in_the_large_cell": 1.54}, "below_conduction_band_in_HSE06_eV": 1.74}], "levels_of_metastable_charges_between": [{"transition": "(+1/0)", "above_valence_band_eV": {"HSE06": 2.69, "r2SCAN": 1.65}, "below_conduction_band_in_HSE06_eV": 1.49}, {"transition": "(0/-1)", "above_valence_band_eV": {"HSE06": 2.19, "r2SCAN": 1.44}, "below_conduction_band_in_HSE06_eV": 1.99}], "parts_alone": {"Ti_Ga": {"stable_charges_in_HSE06": [1, 0], "charge_transition_levels": [{"transition": "(+1/0)", "above_valence_band_eV": {"HSE06": 3.52, "PBE0": 3.9, "r2SCAN": 2.99, "r2SCAN_in_the_large_cell": 2.99}, "below_conduction_band_in_HSE06_eV": 0.66}]}, "O_i": {"stable_charges_in_HSE06": [1, 0, -2], "charge_transition_levels": [{"transition": "(+1/0)", "above_valence_band_eV": {"HSE06": 1.45, "PBE0": 1.84, "r2SCAN": 0.64, "r2SCAN_in_the_large_cell": 0.65}, "below_conduction_band_in_HSE06_eV": 2.73}, {"transition": "(0/-2)", "above_valence_band_eV": {"HSE06": 3.29, "PBE0": 3.69, "r2SCAN": 2.34, "r2SCAN_in_the_large_cell": 2.34}, "below_conduction_band_in_HSE06_eV": 0.89}], "levels_of_metastable_charges_between": [{"transition": "(0/-1)", "above_valence_band_eV": {"HSE06": 3.55, "PBE0": 3.94, "r2SCAN": 2.43, "r2SCAN_in_the_large_cell": 2.43}, "below_conduction_band_in_HSE06_eV": 0.64}, {"transition": "(-1/-2)", "above_valence_band_eV": {"HSE06": 3.04, "PBE0": 3.43, "r2SCAN": 2.25, "r2SCAN_in_the_large_cell": 2.26}, "below_conduction_band_in_HSE06_eV": 1.15}]}}, "states": [{"method": "HSE06", "charge": 2, "stable_for_fermi_levels_eV": [0.0, 0.71], "net_spin_μB": 1, "structure": "One O lies between the sites, with 1 O at 1.31 Å and 1 Ti at 2.45 Å. One Ti lies on a 6-fold site of Ga, with 7 O at 1.88 to 2.45 Å. Those two atoms are 2.45 Å apart. Its largest moments, in μB, are 0.61 on O and 0.26 on O.", "energy_eV": {"HSE06": 714.896}, "of_which_Kumagai_Oba_correction_eV": 0.744, "nearest_atoms": ["O -0.76 0.00 0.96", "Ti 0.76 0.00 -0.96", "O -2.07 0.00 1.12", "O 0.64 -1.57 0.07", "O 0.63 1.57 0.07", "O 2.67 0.01 -0.76", "O -1.10 0.00 -1.75", "O 0.95 -1.48 -2.47", "O 0.94 1.48 -2.47", "Ga 0.91 -1.54 1.95", "Ga 0.91 1.54 1.94", "Ga -2.67 0.00 -0.81", "O -0.49 -1.52 3.18", "O -0.49 1.53 3.18"], "next_state_found": {"method": "HSE06", "higher_by_eV": {"HSE06": 0.1}, "net_spin_μB": 1, "structure": "One Ti lies 0.33 Å from a 6-fold site of Ga, with 6 O at 1.83 to 2.05 Å. One O lies 0.84 Å from a 3-fold site of O, with 1 O at 1.29 Å and 1 Ti at 2.05 Å. Those two atoms are 2.05 Å apart. Its largest moments, in μB, are 0.48 on O and 0.43 on O."}}, {"method": "HSE06", "charge": 1, "stable_for_fermi_levels_eV": [0.71, 2.44], "net_spin_μB": 0, "structure": "One Ti lies on a 6-fold site of Ga, with 7 O at 1.89 to 2.15 Å. One O lies 0.93 Å from a 3-fold site of O, with 1 O at 1.44 Å, 1 Ti at 1.98 Å and 1 Ga at 2.08 Å. Those two atoms are 1.98 Å apart.", "energy_eV": {"HSE06": 715.601}, "of_which_Kumagai_Oba_correction_eV": 0.234, "nearest_atoms": ["O 0.47 0.48 -0.73", "Ti -0.47 -0.48 0.73", "O -0.67 1.25 -0.30", "O -0.21 -2.01 -0.34", "O -2.40 -0.48 0.49", "O 1.40 -0.49 1.48", "O -0.66 -1.93 2.18", "Ga -0.67 1.05 -2.38", "O -0.65 1.05 2.23", "O 2.43 -0.49 -1.61", "Ga 2.79 -0.46 0.19"], "next_state_found": {"method": "HSE06", "higher_by_eV": {"HSE06": 0.09}, "net_spin_μB": 0, "structure": "One Ti lies on a 6-fold site of Ga, with 7 O at 1.92 to 2.11 Å. One O lies 0.81 Å from a 3-fold site of O, with 1 O at 1.39 Å, 1 Ga at 1.88 Å and 1 Ti at 1.92 Å. Those two atoms are 1.92 Å apart. Of the host's other atoms, these have drawn apart: Ga–O from 1.83 to 2.90 Å."}}, {"method": "HSE06", "charge": 0, "stable_for_fermi_levels_eV": null, "net_spin_μB": 1, "structure": "One O lies between the sites, with 1 Ti at 1.92 Å, 4 O at 1.97 to 2.53 Å and 2 Ga at 2.01 to 2.38 Å. One Ti lies on a 6-fold site of Ga, with 7 O at 1.92 to 2.22 Å. Those two atoms are 1.92 Å apart. Its largest moments, in μB, are 0.61 on O and 0.31 on O.", "energy_eV": {"HSE06": 718.294}, "of_which_Kumagai_Oba_correction_eV": 0}, {"method": "HSE06", "charge": -1, "stable_for_fermi_levels_eV": [2.44, 4.18], "net_spin_μB": 0, "structure": "One O lies between the sites, with 1 Ti at 1.88 Å, 2 Ga at 1.92 to 1.93 Å and 4 O at 2.21 to 2.47 Å. One Ti lies 0.37 Å from a 6-fold site of Ga, with 7 O at 1.88 to 2.39 Å. Those two atoms are 1.88 Å apart.", "energy_eV": {"HSE06": 720.487}, "of_which_Kumagai_Oba_correction_eV": 0.067, "nearest_atoms": ["O -0.38 0.00 0.86", "Ti 0.38 0.00 -0.86", "O 0.45 1.78 -0.15", "Ga 0.57 1.43 1.71", "O 0.46 -1.78 -0.15", "Ga 0.57 -1.44 1.71", "O -1.37 0.00 -1.78", "O 2.39 0.00 -0.83", "O 0.66 -1.55 -2.64", "O 0.67 1.55 -2.65", "O -2.75 0.00 1.27", "O 1.72 0.00 2.16"], "next_state_found": {"method": "HSE06", "higher_by_eV": {"HSE06": 0.13}, "net_spin_μB": 0, "structure": "One O lies between the sites, with 3 Ga at 1.90 to 2.08 Å, 1 Ti at 1.98 Å and 3 O at 2.23 to 2.37 Å. One O lies between the sites, with 1 Ti at 1.86 Å, 2 Ga at 1.99 to 2.05 Å and 4 O at 2.23 to 2.54 Å. One Ti lies on a 6-fold site of Ga, with 7 O at 1.86 to 2.28 Å. A 3-fold site of O is empty, 1.01 Å from the O, 1.30 Å from the O and 1.76 Å from the Ti."}}, {"method": "HSE06", "charge": -2, "stable_for_fermi_levels_eV": null, "net_spin_μB": 1, "structure": "One Ti lies on a 6-fold site of Ga, with 7 O at 2.03 to 2.26 Å. One O lies between the sites, with 3 Ga at 1.88 to 2.00 Å, 1 Ti at 2.06 Å and 3 O at 2.29 to 2.41 Å. One O lies between the sites, with 2 Ga at 1.92 to 1.97 Å, 1 Ti at 2.03 Å and 3 O at 2.29 to 2.47 Å. A 3-fold site of O is empty, 1.83 Å from the Ti, 1.09 Å from the O and 1.24 Å from the O. Its largest moments, in μB, are 0.89 on Ti.", "energy_eV": {"HSE06": 725.367}, "of_which_Kumagai_Oba_correction_eV": 0.403}], "search": {"charges_tried": [-3, -2, -1, 0, 1, 2], "r2SCAN_relaxations_in_the_small_cell": 399, "r2SCAN_relaxations_in_the_main_cell": 41, "HSE06_relaxations": 31}, "host_crystal": {"lattice": "relaxed in r²SCAN", "primitive_cell_Å": ["0.0000 3.0389 0.0000", "-1.3883 0.0000 5.6397", "6.1273 -1.5195 0.0024"], "atoms_Å": ["Ga 0.7000 0.0000 1.6630", "Ga 4.0390 1.5195 3.9792", "Ga 3.9246 0.0000 1.0480", "Ga 0.8144 1.5195 4.5941", "O 1.1667 0.0000 3.4363", "O 3.5723 1.5195 2.2059", "O 2.0360 0.0000 0.3591", "O 2.7030 1.5195 5.2830", "O 5.0319 0.0000 4.2674", "O -0.2929 1.5195 1.3748"], "static_permittivity_in_r2SCAN_xx_yy_zz": [10.2, 10.4, 12.2], "supercells": {"small": {"atoms": 80, "nearest_image_Å": 9.5}, "main": {"atoms": 170, "nearest_image_Å": 12.6, "matrix": [[-2, -2, -1], [-4, 1, 0], [1, -1, -2]], "k_point": [0.23, -0.188, -0.083]}, "large": {"atoms": 340, "nearest_image_Å": 16.3}}}, "notes_on_the_results": {"notes_with_values_in_HSE06_unless_they_name_another_method": ["O_i(+2) has a state in which atoms of the host have joined or left their sites to take the further holes, which isn't counted. It would lie under the less positive charges for a Fermi level below 0.57 eV.", "In HSE06 the host traps a hole by itself, 0.24 eV from the band's edge, so a further one that a defect holds no more than 0.05 eV deeper isn't counted."]}, "run_times": ["search of many r²SCAN relaxations, four at a time, in the small cell, 10 runs (80 to 81 atoms): 1,010 to 2,746 s each on 16 vCPUs (AMD EPYC, Intel Xeon).", "r²SCAN relaxation, in the main cell, 42 runs: 52 to 553 s each on 8 vCPUs (AMD EPYC, Intel Xeon).", "HSE06 band edges, in the primitive cell (10 atoms): 16 s on 32 vCPUs (AMD EPYC).", "r²SCAN band edges, in the primitive cell, 2 runs (10 atoms): 4 to 44 s each on 32 vCPUs (AMD EPYC).", "HSE06 relaxation, in the main cell, 32 runs: 7 to 26 s each on one H100.", "r²SCAN relaxation, in the large cell: 58 s on 32 vCPUs (AMD EPYC).", "r²SCAN relaxation, in the large cell, 3 runs: 6 to 11 s each on one H100.", "PBE0 relaxation, in the main cell, 4 runs: 6 to 10 s each on one H100.", "PBE0 band edges, in the primitive cell (10 atoms): 13 s on 32 vCPUs (AMD EPYC)."]}